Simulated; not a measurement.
{"film": "Ni2Al3", "face": "Ni₂Al₃(10-11)", "precursor": "Ni(iPr-dad)2", "co_reactants": ["AlH(CH3)2"], "abbreviations": {"iPr-dad": "1,4-diisopropyl-1,4-diazabutadiene, C8H16N2"}, "about": "A calculated cycle of thermal atomic layer deposition (ALD), in growth on one face of the film itself, so it says nothing of nucleation on another material. Its values are calculated, and use a measurement only where they say so. The precursor and the process may never have been tried, and volatility wasn't calculated. * marks an adsorbed species, (g) a gas and (s) a solid. Formulas show which atoms are joined, and no multiple bonds.", "caveat": "In rev-vdW-DF2's tests of this slab with Cl, CO and an adatom, a finer k-mesh than the energies' moved an energy of adsorption by up to 0.01 eV (0.9%), a wider cell (where the site was the same) by 0.01 eV (0.9%), and more held layers by 0.04 eV (2.9%), where the percentages are of those energies' mean size.", "series": ["Thermal ALD on Ni₂Al₃(10-11) with AlH(CH3)2, in which the metal's precursor changes", "Thermal ALD on Ni₂Al₃(10-11) from Ni(iPr-dad)2, in which the co-reactant changes", "Thermal ALD from Ni(iPr-dad)2 and AlH(CH3)2, in which the film or its face changes"], "conditions": "Ni(iPr-dad)2 at 10 Pa for 2 s, then AlH(CH3)2 at 100 Pa for 10 s, each followed by 5 s in vacuum. Single AlH(CH3)2 units are in equilibrium with larger molecules, which are taken to land as such units with no barrier.", "method": {"slab": "The slab was cut from the crystal at rev-vdW-DF2's lattice (a = 4.023, c = 4.895 Å), and is 8.5 Å thick, with its lowest 56% of atoms held and Al outermost. In rev-vdW-DF2 it had the lowest surface energy of 27 endings of 9 low-index faces that aren't polar, each in its smallest cell, at chemical potentials midway between those of the film's equilibria with its two neighbouring solids.", "dft": "Plane-wave PAW DFT in our DFT code. Each adsorbed fragment and each step was calculated alone on a slab about 11 to 14 Å wide. Learned potentials proposed poses and paths, and rev-vdW-DF2 gave the structures and the adsorbates' harmonic vibrations. r²SCAN+rVV10, optB88-vdW and RPBE are single points on those. optB88-vdW is close kin to rev-vdW-DF2, so their agreement shows little. RPBE has no dispersion, and can leave a molecule unbound on those structures, which acts as a false barrier to its landing, so its kinetics means little for bulky precursors.", "network": "The steps were listed by rule: the loss of each ligand, the scissions of small fragments, chosen transfers of H and of ligands, and the ways to volatile products. A step outside that list may be faster. A metal complex or silane that any of our cycles doses is taken only in the pose in which it lands, even where a step makes it on the face. Some have a form that is lower by 0.2 to about 2 eV, so such a step can be far too slow. A larger ligand breaks down only by the one or two routes that a rough search with the learned potential PET-MAD found easiest, and takes H in one order. That choice matters: for one Ru precursor, adding other cycles' carbon fragments cut the growth 7 to 600 times, and the precursor's own deposition thousands of times. The co-reactant by itself runs on all this cycle's steps, which depend on the precursor's ligands, so its own deposit, and whether growth counts as self-limited, can differ greatly between cycles on one face.", "rates": "Harmonic transition-state theory, on the adsorbates' own modes less a saddle's lowest, with those under 50 cm⁻¹ raised to that, and ideal gases with their full entropy. There's no tunnelling, and equivalent paths count once. Diffusion and a molecule's landing in its adsorbed state are assumed to have no barrier. An atom joins or leaves a solid, with no barrier, as a bare adatom. On a flat face a lone one usually lies well above the solid, so the last ligand may leave more easily at a real step or island. A metal atom can also do so with one of the face's O, as at a kink, and in a further run with one halogen. Either can give etching, which may or may not be real. Where DFT's layers of a compound film's own elements, or of Al or Zn, gather into islands, atoms also pass straight between those and the solids, which can speed etching as well as growth, though a step's values are a lone adatom's. Other atoms first have to leave theirs.", "simulation": "Our own mean-field rate equations, with 15 sites a nm² and nothing fitted to measurements, ran from the clean face for up to 100 cycles. Residues can go on building up for thousands, so even a growth that isn't marked as still changing may later fall, or stop. By-products never return, one with a metal, Si or B but no C or H leaves no faster than its vapour pressure in that functional allows (where it isn't also a reactant, and the calculated solids and 100 Pa of O2 can make it up; RPBE's is often many powers of ten above the others', and can give false etching), and the face keeps its structure. In a cycle, residues stay on top and block the face, and a solid that their chemical potentials favour is only noted. The precursor was also run by itself, on the steps that all its cycles on this face share, and once more with its metal's carbides, nitrides, oxides and phosphides free to grow and one atomic layer of the film within reach. Any carbon of its own can also become graphite, with no barrier, in a third such run, and in no other. In those three its own O, and its N except on a nitride, are crowded as its other fragments are. No other solid has a surface of its own, so the model can miss the growth of an oxide that ends a real window. The cycles ended sooner only where they repeated exactly, or were very slow to integrate. Any others are marked as still changing if their deposit varied by over 5% plus 0.005 atoms a nm² in the last 30, unless they swing. A swing's mean can depend on the time steps. The metal and each calculated compound of the film's two elements can grow, with no barrier to nucleation or to mixing, though a bare metal atom reaches a compound only through its pure solid, and one atomic layer of the earlier film can react in each cycle, or in the whole of a reactant's run by itself. Many windows rest on that depth. Bare foreign adatoms that are under 1e-20 a site name no solid, unless the face also holds islands of them, or bare carbon chains.", "crowding": "A fragment's binding weakens as in DFT's layers of it, or of one with the same two or more atoms other than H, and steeply beyond the densest, which a small cell can make too sharp for a large ligand. Any other, and NH3, is raised by the layer's spreading pressure times its van der Waals footprint, and if it's volatile by at most its binding. Any attraction in DFT's layers is left out, unless single atoms gather into islands. A gas with a calculated vapour pressure counts as volatile above 1e-4 Pa, a sharp switch that can itself start or stop the growth. Only this cycle's own layers lend their curves, so another cycle on this face may crowd the same fragment differently. A molecule that may lie on top of the layer takes almost no room, so one that evaporates slowly can pile up past a layer. A metal complex's saddle is raised as its reactants are, and any other by the mean of its two sides. There are no hydrogen bonds between unlike species, so NH3 and H2O are hindered too much. In 5678 of our rev-vdW-DF2 calculations of a fragment or a saddle in a layer of another, made after this rule was chosen, the mean rise was 0.52 eV, and 0.80 eV by this rule, whose mean error was 0.50 eV (77% of the rises' mean size). 40% of those layers were of O, CO, Cl or F, and 75% on pure metals. A full layer can jam, since a step's products need their whole size in it, which can give a false lack of growth. Growth can be very sensitive to those sizes: making one residue 7% smaller cut one cycle's a hundredfold, and giving fragments that differ only in H their own sizes, in place of one, moved some onsets by over 200 K, in several functionals alike. The model also assumes that H crowds only H, that bare metal atoms crowd only each other, that a co-reactant's own O, N, halogen, Si, B, Al or Zn species crowd only each other (but for O beside a halide or oxide precursor), and that all the rest crowd each other. In DFT's layers those groups do crowd each other. The assumption stands in for a real layer's defects and for reactions on top of it, so the groups' amounts can add up to more than a real face holds. One further run has a single group. Where a layer was calculated in two cells, and its lone fragment binds more strongly in the wider one than in the narrower, that gain is left out, as is any smaller repulsion."}, "checks_against_measurements": ["This model missed our pass mark against published processes (70% of each outcome right, and temperatures within 50 K, better than guessing their median and 75% in order). So did an earlier version, whose cases guided its changes. It ran at its own doses, on flat faces, and is fitted to no case, but wasn't built blind to any. Growth counted, self-limited or not, at any temperature that the paper tried, unless one foreign solid stayed favoured. The figures are rev-vdW-DF2's. Its new cases are too few for a pass. Of 6 processes that grew the metal, it grew it in 3, but all of those are just old cases with one more dose. In 6 that grew an oxide or a nitride, it grew no metal, but nothing else either. For 7 precursors, its temperatures of decomposition were a mean 219 K from the published ones (42% of the absolute temperature; +162 K with its sign), or 120 K (23%; +40 K) if their carbon can become graphite, against 85 K for guessing their median. Many of the published ones are only upper bounds, and one is disputed. On the old cases, which are no test of the changes, it grew the metal in 19 of the 24 that did (RPBE in 4, and rev-vdW-DF2 in 2 if every adsorbate crowds every other), and wrongly in 3 of the 11 that didn't. It was off by 78 K (16%; +58 K) in 18 lowest reported temperatures of growth, against 47 K for guessing, and by 267 K (50%; +255 K) in 8 of decomposition, or 126 K (24%; +37 K) with graphite, against 86 K. Temperatures outside 50 to 650 °C count as those ends, and without graphite 9 of the 15 precursors didn't decompose below 650 °C. Most of the processes that grew the metal burn the ligands of Ru, Rh or Ir, and none confirms the model's growth from a chloride, or of a silicide or an aluminide.", "The model also missed our pass mark on published processes for Co, Cu, Ni, Pt, W and four nitrides, with no silicide or aluminide among them. They were listed beforehand, but the model was then changed after runs on closely related cycles, and a few weren't calculated. In rev-vdW-DF2 it grew the metal in 13 of 15 that did (7 if every adsorbate crowds every other, and 4 in RPBE), though two of those were only a Cu precursor's own decomposition. The count stayed at 13 until more of nitrogen's steps were added, which made it 14, but that came after these results had been seen, so the gain is no test. It grew the metal in just 2 of 12 more that had been set aside as poorer tests. It grew a conducting nitride in 2 of 10 that did, and only from 450 °C. Of 28 that gave an oxide, another nitride or nothing, it wrongly grew the conductor in 11 (4 with that crowding), and nothing in 14. With O₂ or O₃ as the only co-reactant, all 12 processes of Co, Cu, Ni and W really gave oxides, but it gave the metal in 7. It was off by a mean 122 K (23% of the absolute temperature; +89 K with its sign) in 11 lowest reported temperatures of growth, most of all on the nitrides, against 79 K for guessing their median. In 11 temperatures of decomposition, many only bounds and none on Cu or Ni, it was off by 264 K (51%; +264 K), or 135 K (26%; +84 K) with graphite, against 66 K. Those figures count as 650 °C the 2 that didn't grow below that, and the 7 that didn't decompose (1 with graphite).", "Against the tabulated enthalpies of 26 whole reactions of 12 precursors (halides, carbonyls and RuO₄), for each molecule of precursor, the mean absolute error was 1.57 eV (47% of the mean size) in rev-vdW-DF2, 1.59 (47%) in r²SCAN+rVV10, 1.94 (57%) in optB88-vdW and 1.76 (52%) in RPBE. Every one was too far uphill in every method, so the methods' spread doesn't show this error. VASP repeated three of them in all but RPBE, and was a further 0.05 to 0.36 eV uphill (2% to 13% of the error). In rev-vdW-DF2, 93 differences between them of over 0.3 eV (5.1 on average) were 15% off, and 95% had the right sign. So rev-vdW-DF2 missed our pass mark (0.5 eV and 15%). For 3 that burn two precursors' ligands, the mean absolute error was 5.53 eV (8.9% of the mean size) in rev-vdW-DF2, 4.46 (7.1%) in r²SCAN+rVV10, 5.67 (9.1%) in optB88-vdW and 4.88 (7.8%) in RPBE. So rev-vdW-DF2 missed our pass mark (the same).", "Against 15 barriers of small molecules on Ru, Rh, Ir and NiAl, derived from measurements (three are those of functionals that match molecular beams, one of them RPBE), the mean absolute error was 0.41 eV (46% of the mean size) in rev-vdW-DF2, 0.50 (55%) in r²SCAN+rVV10, 0.35 (39%) in optB88-vdW and 0.16 (18%) in RPBE. On average rev-vdW-DF2 put the 7 from the gas 0.56 eV (77%) too low, the 5 splittings on the surface 0.29 eV (31%) too low and the 3 recombinations 0.28 eV (22%) too high. In rev-vdW-DF2, 29 differences between them of over 0.2 eV (0.87 on average) were 58% off, and 86% had the right sign. So rev-vdW-DF2 missed our pass mark (0.2 eV and 25%, with differences under 50% off and 85% right in sign). RPBE met it. Trends between faces are barely tested. No measured case had a halogen, a precursor or a large ligand, or was on Mo or a silicide.", "Against 9 binding energies of H, O and small molecules on Ru, Rh and Ir, derived from measurements, the mean absolute error was 0.33 eV (29% of the mean size) in rev-vdW-DF2, 0.49 (43%) in r²SCAN+rVV10, 0.33 (29%) in optB88-vdW and 0.29 (25%) in RPBE. In rev-vdW-DF2, all of them were too strong. RPBE's error is mostly that of NH₃ and two alkanes, which it binds too weakly or not at all. In rev-vdW-DF2, 7 differences between them of over 0.2 eV (0.61 on average) were 25% off, and 100% had the right sign. So rev-vdW-DF2 missed our pass mark (0.2 eV and 25%, with differences under 50% off and 85% right in sign). Trends between faces are barely tested. No measured case had a halogen, a precursor or a large ligand, or was on Mo or a compound."], "this_network": {"fragments": 66, "steps": {"with a saddle": 94, "with no saddle on their lowest proposed path": 1, "with an estimated top": 1, "dropped, since a fragment of theirs falls apart by itself": 1}, "layers": 15}, "how_steps_are_given": "Each functional's list is the reaction energy and the barrier (electronic, in eV), and log10 of the rate constant per second at 200, 300 and 400 °C. All are for the bare face, and count from reactants that lie apart, so crowding changes them. A rate is the constant times each reactant's coverage, and a landing's is for one site at its dose's pressure. The bonds and the prefactor are rev-vdW-DF2's, and the prefactor goes with the electronic barrier at 300 °C. The lists of fastest steps rank only scissions, chosen transfers and desorption, and not additions or most other reverse steps, which may be faster.", "cycle": {"simulation": "rev-vdW-DF2's at 400 °C", "outcome": "the cycles deposit an excess of the co-reactant's metal, with solid C favoured; the co-reactant by itself, from the clean face, goes on depositing its own metal", "route": "A closed route for one unit of film, which doesn't run at any useful rate. It's pieced together from the commonest steps in any of that simulation's cycles, with a preference for taking up a co-reactant and for ordinary by-products.", "net": {"reaction": "2 Ni(iPr-dad)2(g) + 9/2 [AlH(CH3)2]2(g) → Ni2Al3(s) + 6 AlH2(CH3)(g) + 12 CH3CCH(g) + 8 HCN(g) + 41/2 H2(g)", "electronic energy, and free energy at 200, 300 and 400 °C with each gas at 1 bar, in eV": {"rev-vdW-DF2": [49.42, 15.15, 9.3, 3.45], "r²SCAN+rVV10": [54.2, 19.94, 14.09, 8.23], "optB88-vdW": [48.97, 14.7, 8.86, 3.0], "RPBE": [42.31, 8.05, 2.2, -3.66]}, "agreement": "The functionals agree on the sign at 300 °C, where they differ by up to 11.89 eV, or 138% of its mean size.", "by_other_methods": {"about": "Enthalpy at 298 K, partly from measurement. The gases and the solid's free atoms are in each method, in Gaussians, with rev-vdW-DF2's vibrations. The atoms condense by their elements' measured enthalpies of sublimation (CRC Handbook, 2000), and a compound forms from its elements in rev-vdW-DF2. It has no spin–orbit coupling, whose lowering of a heavy atom would put deposition further downhill. No rate or simulation uses it. Against the tabulated enthalpies of 12 reductions of gaseous halides and oxides by H₂, the mean absolute error was 0.46 eV (20% of the mean size) in ωB97M-V, 0.55 (23%) in ωB97M(2) and 0.35 (15%) in CCSD(T). So ωB97M-V missed our pass mark (0.5 eV and 15%). On the 26 reactions by which the slabs' methods were checked, the mean absolute error was 0.72 eV (21% of the mean size) in ωB97M-V, 0.85 (25%) in ωB97M(2) and 0.32 (9.4%) in CCSD(T). On the 3 that burn ligands, the mean absolute error was 1.68 eV (2.7% of the mean size) in ωB97M-V, 1.68 (2.7%) in ωB97M(2) and 0.32 (2.1%) in CCSD(T) (on the 1 that gave a value). No scored case had Rh or Ir. The double hybrid ωB97M(2) can break down on Ni and Co complexes: it gives 4.0 eV for Ni(CO)4 → Ni + 4 CO, over twice CCSD(T)'s 1.9. No scored case had Co.", "enthalpy_at_25_°C_eV": {"ωB97M-V": 42.69, "ωB97M(2)": 42.62}}}, "doses": [{"dose": "Ni(iPr-dad)2", "sum": "2 Ni(iPr-dad)2(g) + 3 Al* + 44 C* → Ni2Al3(s) + 12 CH2CC* + 40 CH* + 8 N*", "steps": [{"step": "Ni(iPr-dad)2(g) → Ni(iPr-dad)2*", "times": "2", "rev-vdW-DF2": [-2.54, 0.0, 3.6, 3.6, 3.6], "r²SCAN+rVV10": [-2.68, 0.0, 3.6, 3.6, 3.6], "optB88-vdW": [-2.77, 0.0, 3.6, 3.6, 3.6], "RPBE": [-0.09, 0.0, -2.2, -2.3, -2.2]}, {"step": "Ni(iPr-dad)2* → Ni(iPr-dad)* + CH3CH(CH3)NCHCHNC(CH3)CH3* + H*", "times": "2", "note": "No minimum was found for Ni(CH3CH(CH3)NCHCHNC(CH3)CH3)(iPr-dad)*, whose pieces stand for it.", "rev-vdW-DF2": [-4.28, 1.04, 1.9, 3.7, 4.9], "r²SCAN+rVV10": [-4.31, 1.19, 0.4, 2.4, 3.8], "optB88-vdW": [-4.3, 1.02, 2.2, 3.9, 5.1], "RPBE": [-4.1, 1.03, 2.0, 3.7, 4.9], "bonds_at_the_saddle": "C–H 1.78 Å", "log10_prefactor": 12.8}, {"step": "Ni(iPr-dad)* → Ni* + iPr-dad*", "times": "2", "note": "Its lowest proposed path had no saddle. Any further barrier is the height of a pose on that path over the lowest one.", "rev-vdW-DF2": [-0.15, 7.6, 8.6, 9.2], "r²SCAN+rVV10": [0.03, 0.6, 7.1, 8.1, 8.9], "optB88-vdW": [-0.18, 0.51, 8.1, 8.9, 9.6], "RPBE": [-0.13, 7.6, 8.6, 9.3], "log10_prefactor": 13.4}, {"step": "iPr-dad* → CH3CH(CH3)NCHCH* + CH3CH(CH3)N*", "times": "2", "rev-vdW-DF2": [-1.13, 0.95, 3.9, 5.6, 6.8], "r²SCAN+rVV10": [-1.28, 0.99, 3.4, 5.2, 6.5], "optB88-vdW": [-1.24, 0.86, 4.8, 6.4, 7.5], "RPBE": [-1.36, 0.92, 4.2, 5.8, 7.0], "bonds_at_the_saddle": "N–C 2.10 Å", "log10_prefactor": 13.9}, {"step": "CH3CH(CH3)NCHCHNC(CH3)CH3* → CH3C(CH3)NCHCH* + CH3CH(CH3)N*", "times": "2", "rev-vdW-DF2": [-0.45, 1.16, 1.5, 3.6, 5.0], "r²SCAN+rVV10": [-0.57, 1.23, 0.8, 3.0, 4.5], "optB88-vdW": [-0.51, 1.1, 2.2, 4.1, 5.5], "RPBE": [-0.54, 1.14, 1.8, 3.8, 5.2], "bonds_at_the_saddle": "C–N 2.16 Å", "log10_prefactor": 13.8}, {"step": "CH3CH(CH3)NCHCH* → CH3CH(CH3)N* + C2H2*", "times": "2", "rev-vdW-DF2": [-0.52, 1.29, 0.1, 2.3, 3.9], "r²SCAN+rVV10": [-0.64, 1.26, 0.5, 2.7, 4.2], "optB88-vdW": [-0.6, 1.27, 0.3, 2.5, 4.1], "RPBE": [-0.19, 1.57, -2.8, 0.0, 1.9], "bonds_at_the_saddle": "C–N 2.00 Å", "log10_prefactor": 13.7}, {"step": "CH3C(CH3)NCHCH* → CH3C(CH3)N* + C2H2*", "times": "2", "rev-vdW-DF2": [-0.96, 0.93, 5.4, 7.1, 8.3], "r²SCAN+rVV10": [-1.13, 0.84, 6.4, 7.9, 9.0], "optB88-vdW": [-1.03, 0.85, 6.2, 7.8, 8.9], "RPBE": [-0.82, 0.66, 8.3, 9.4, 10.3], "bonds_at_the_saddle": "C–N 2.31 Å", "log10_prefactor": 15.3}, {"step": "CH3CH(CH3)N* → CH3C(CH3)N* + H*", "times": "6", "rev-vdW-DF2": [0.11, 0.64, 7.5, 8.4, 9.1], "r²SCAN+rVV10": [0.1, 0.74, 6.4, 7.6, 8.4], "optB88-vdW": [0.08, 0.63, 7.6, 8.6, 9.2], "RPBE": [0.19, 0.56, 8.3, 9.1, 9.7], "bonds_at_the_saddle": "C–H 1.60 Å", "log10_prefactor": 14.1}, {"step": "CH3C(CH3)N* → CH3CCH3* + N*", "times": "8", "rev-vdW-DF2": [-0.82, 0.85, 5.6, 7.1, 8.1], "r²SCAN+rVV10": [-0.92, 0.75, 6.6, 7.9, 8.9], "optB88-vdW": [-0.91, 0.75, 6.5, 7.9, 8.8], "RPBE": [-0.93, 0.75, 6.6, 7.9, 8.9], "bonds_at_the_saddle": "C–N 2.47 Å", "log10_prefactor": 14.5}, {"step": "CH3CCH3* → CH3CCH2* + H*", "times": "8", "rev-vdW-DF2": [0.09, 1.07, 3.1, 4.9, 6.1], "r²SCAN+rVV10": [-0.04, 1.1, 2.8, 4.6, 5.9], "optB88-vdW": [0.06, 1.06, 3.2, 5.0, 6.2], "RPBE": [0.32, 1.17, 2.1, 4.0, 5.4], "bonds_at_the_saddle": "C–H 1.75 Å", "log10_prefactor": 14.3}, {"step": "CH3CCH2* → CH3CCH* + H*", "times": "8", "rev-vdW-DF2": [-0.38, 8.3, 9.1, 9.8], "r²SCAN+rVV10": [-0.32, 0.6, 7.8, 8.8, 9.5], "optB88-vdW": [-0.46, 0.53, 8.5, 9.3, 9.9], "RPBE": [-0.36, 0.57, 8.1, 9.0, 9.7], "bonds_at_the_saddle": "C–H 1.75 Å", "log10_prefactor": 14.0}, {"step": "CH3CCH* → CH2CCH* + H*", "times": "8", "rev-vdW-DF2": [-0.08, 1.13, 2.1, 4.0, 5.3], "r²SCAN+rVV10": [-0.2, 1.1, 2.4, 4.2, 5.5], "optB88-vdW": [-0.1, 1.16, 1.7, 3.7, 5.0], "RPBE": [-0.04, 1.22, 1.2, 3.2, 4.6], "bonds_at_the_saddle": "C–H 1.63 Å", "log10_prefactor": 13.9}, {"step": "CH2CCH* → CH2CC* + H*", "times": "8", "rev-vdW-DF2": [0.5, 1.57, -1.8, 0.9, 2.8], "r²SCAN+rVV10": [0.51, 1.62, -2.3, 0.5, 2.4], "optB88-vdW": [0.44, 1.55, -1.6, 1.1, 3.0], "RPBE": [0.54, 1.62, -2.3, 0.5, 2.4], "bonds_at_the_saddle": "C–H 1.98 Å", "log10_prefactor": 14.7}, {"step": "C2H2* → CHC* + H*", "times": "4", "rev-vdW-DF2": [0.66, 1.6, -2.4, 0.4, 2.4], "r²SCAN+rVV10": [0.63, 1.61, -2.5, 0.3, 2.2], "optB88-vdW": [0.65, 1.6, -2.4, 0.4, 2.3], "RPBE": [0.62, 1.63, -2.7, 0.1, 2.1], "bonds_at_the_saddle": "C–H 1.86 Å", "log10_prefactor": 14.4}, {"step": "CHC* → C2* + H*", "times": "4", "rev-vdW-DF2": [0.35, 1.04, 3.2, 5.0, 6.2], "r²SCAN+rVV10": [0.42, 1.04, 3.2, 4.9, 6.2], "optB88-vdW": [0.23, 0.98, 3.9, 5.5, 6.7], "RPBE": [0.44, 1.13, 2.2, 4.2, 5.5], "bonds_at_the_saddle": "C–H 1.71 Å", "log10_prefactor": 14.1}, {"step": "C* + H* → CH*", "times": "44", "rev-vdW-DF2": [-0.57, 1.39, -1.4, 1.1, 2.9], "r²SCAN+rVV10": [-0.58, 1.54, -3.0, -0.2, 1.8], "optB88-vdW": [-0.5, 1.44, -1.9, 0.7, 2.5], "RPBE": [-0.61, 1.41, -1.7, 0.9, 2.7], "bonds_at_the_saddle": "C–H 1.79 Å", "log10_prefactor": 13.3}, {"step": "CH* + H* → CH2*", "times": "4", "rev-vdW-DF2": [0.58, 1.8, -5.9, -2.6, -0.2], "r²SCAN+rVV10": [0.78, 1.95, -7.5, -3.9, -1.3], "optB88-vdW": [0.6, 1.87, -6.7, -3.2, -0.8], "RPBE": [0.43, 1.81, -6.0, -2.7, -0.3], "bonds_at_the_saddle": "C–H 1.60 Å", "log10_prefactor": 13.3}, {"step": "C2* + CH2* → CH2CC*", "times": "4", "rev-vdW-DF2": [-0.25, 1.01, 1.9, 3.8, 5.1], "r²SCAN+rVV10": [-0.35, 0.95, 2.5, 4.3, 5.6], "optB88-vdW": [-0.14, 1.08, 1.1, 3.1, 4.5], "RPBE": [-0.21, 1.06, 1.3, 3.3, 4.7], "bonds_at_the_saddle": "C–C 2.08 Å", "log10_prefactor": 12.7}, {"step": "Ni* → Ni(s)", "times": "2", "reaction_energy_eV": {"rev-vdW-DF2": 0.06, "r²SCAN+rVV10": -0.2, "optB88-vdW": 0.13, "RPBE": 0.2}}, {"step": "3/4 Ni(s) + Al* → 1/4 Ni3Al4(s)", "times": "8/3", "reaction_energy_eV": {"rev-vdW-DF2": -1.03, "r²SCAN+rVV10": -1.13, "optB88-vdW": -0.97, "RPBE": -0.96}}, {"step": "2 Ni3Al4(s) + Al* → 3 Ni2Al3(s)", "times": "1/3", "reaction_energy_eV": {"rev-vdW-DF2": -0.41, "r²SCAN+rVV10": -0.43, "optB88-vdW": -0.48, "RPBE": -0.31}}]}, {"dose": "AlH(CH3)2", "sum": "9/2 [AlH(CH3)2]2(g) + 12 CH2CC* + 40 CH* + 8 N* → 6 AlH2(CH3)(g) + 3 Al* + 12 CH3CCH(g) + 8 HCN(g) + 41/2 H2(g) + 44 C*", "steps": [{"step": "[AlH(CH3)2]2(g) → 2 AlH(CH3)2*", "times": "9/2", "rev-vdW-DF2": [-2.11, 0.0, 4.8, 4.4, 2.9], "r²SCAN+rVV10": [-2.14, 0.0, 4.9, 4.8, 4.2], "optB88-vdW": [-2.23, 0.0, 4.8, 4.5, 3.1], "RPBE": [-1.3, 0.0, 4.7, 3.1, 1.5]}, {"step": "AlH(CH3)2* → AlH(CH3)* + CH3*", "times": "9", "rev-vdW-DF2": [-0.46, 0.18, 10.0, 10.4, 10.6], "r²SCAN+rVV10": [-0.53, 0.09, 11.1, 11.2, 11.3], "optB88-vdW": [-0.41, 0.27, 9.1, 9.6, 10.0], "RPBE": [-0.5, 0.31, 8.7, 9.2, 9.6], "bonds_at_the_saddle": "Al–C 2.40 Å", "log10_prefactor": 12.0}, {"step": "AlH(CH3)* → AlH* + CH3*", "times": "3", "rev-vdW-DF2": [-0.13, 0.57, 6.3, 7.3, 8.0], "r²SCAN+rVV10": [-0.16, 0.56, 6.4, 7.4, 8.1], "optB88-vdW": [-0.17, 0.57, 6.3, 7.3, 8.0], "RPBE": [-0.02, 0.74, 4.5, 5.8, 6.7], "bonds_at_the_saddle": "Al–C 2.46 Å", "log10_prefactor": 12.3}, {"step": "AlH* → Al* + H*", "times": "3", "rev-vdW-DF2": [-0.22, 0.48, 8.2, 9.0, 9.6], "r²SCAN+rVV10": [-0.19, 0.62, 6.6, 7.8, 8.5], "optB88-vdW": [-0.22, 0.5, 7.9, 8.8, 9.5], "RPBE": [-0.22, 0.53, 7.6, 8.6, 9.2], "bonds_at_the_saddle": "Al–H 2.78 Å", "log10_prefactor": 13.2}, {"step": "CH3* → CH2* + H*", "times": "12", "rev-vdW-DF2": [-0.02, 1.44, -1.7, 0.7, 2.4], "r²SCAN+rVV10": [0.0, 1.56, -2.9, -0.3, 1.5], "optB88-vdW": [-0.07, 1.49, -2.2, 0.3, 2.1], "RPBE": [0.02, 1.5, -2.4, 0.2, 1.9], "bonds_at_the_saddle": "C–H 1.63 Å", "log10_prefactor": 13.4}, {"step": "CH2* → CH* + H*", "times": "4", "rev-vdW-DF2": [-0.58, 1.22, 1.4, 3.5, 4.9], "r²SCAN+rVV10": [-0.78, 1.17, 2.0, 4.0, 5.4], "optB88-vdW": [-0.6, 1.27, 1.0, 3.1, 4.6], "RPBE": [-0.43, 1.39, -0.3, 2.1, 3.7], "bonds_at_the_saddle": "C–H 1.60 Å", "log10_prefactor": 14.3}, {"step": "CH2* + N* → CH2N*", "times": "8", "rev-vdW-DF2": [1.19, 2.28, -10.5, -6.3, -3.3], "r²SCAN+rVV10": [1.33, 2.3, -10.7, -6.5, -3.5], "optB88-vdW": [1.28, 2.27, -10.4, -6.2, -3.3], "RPBE": [1.25, 2.3, -10.7, -6.5, -3.5], "bonds_at_the_saddle": "C–N 2.39 Å", "log10_prefactor": 13.8}, {"step": "CH2N* → HCN* + H*", "times": "8", "rev-vdW-DF2": [0.16, 1.25, 1.2, 3.3, 4.8], "r²SCAN+rVV10": [0.2, 1.31, 0.7, 2.9, 4.4], "optB88-vdW": [0.07, 1.22, 1.6, 3.6, 5.1], "RPBE": [0.24, 1.31, 0.6, 2.8, 4.4], "bonds_at_the_saddle": "C–H 1.92 Å", "log10_prefactor": 14.4}, {"step": "HCN* → HCN(g)", "times": "8", "rev-vdW-DF2": [2.47, 2.47, -8.6, -4.1, -0.9], "r²SCAN+rVV10": [2.66, 2.66, -10.7, -5.8, -2.4], "optB88-vdW": [2.54, 2.54, -9.4, -4.7, -1.5], "RPBE": [1.73, 1.73, -0.8, 2.4, 4.6], "log10_prefactor": 17.6}, {"step": "CH* → C* + H*", "times": "44", "rev-vdW-DF2": [0.57, 1.95, -6.3, -2.9, -0.5], "r²SCAN+rVV10": [0.58, 2.11, -8.0, -4.3, -1.7], "optB88-vdW": [0.5, 1.93, -6.1, -2.7, -0.3], "RPBE": [0.61, 2.03, -7.1, -3.6, -1.0], "bonds_at_the_saddle": "C–H 1.79 Å", "log10_prefactor": 14.3}, {"step": "AlH(CH3)* + H* → AlH2(CH3)*", "times": "6", "rev-vdW-DF2": [0.04, 0.34, 9.3, 9.9, 10.3], "r²SCAN+rVV10": [-0.05, 0.3, 9.6, 10.1, 10.5], "optB88-vdW": [0.06, 0.35, 9.1, 9.7, 10.2], "RPBE": [0.1, 0.39, 8.7, 9.4, 9.9], "bonds_at_the_saddle": "Al–H 3.10 Å", "log10_prefactor": 12.8}, {"step": "AlH2(CH3)* → AlH2(CH3)(g)", "times": "6", "rev-vdW-DF2": [2.3, 2.3, -6.7, -2.6, 0.2], "r²SCAN+rVV10": [2.61, 2.61, -10.0, -5.3, -2.1], "optB88-vdW": [2.28, 2.28, -6.5, -2.5, 0.3], "RPBE": [1.92, 1.92, -2.7, 0.7, 3.1], "log10_prefactor": 17.6}, {"step": "CH2CC* + H* → CH2CCH*", "times": "12", "rev-vdW-DF2": [-0.5, 1.06, 2.1, 4.1, 5.4], "r²SCAN+rVV10": [-0.51, 1.11, 1.6, 3.6, 5.1], "optB88-vdW": [-0.44, 1.11, 1.6, 3.7, 5.1], "RPBE": [-0.54, 1.08, 1.9, 3.9, 5.3], "bonds_at_the_saddle": "C–H 1.98 Å", "log10_prefactor": 13.4}, {"step": "CH2CCH* + H* → CH3CCH*", "times": "12", "rev-vdW-DF2": [0.08, 1.21, 0.2, 2.4, 4.0], "r²SCAN+rVV10": [0.2, 1.3, -0.8, 1.6, 3.3], "optB88-vdW": [0.1, 1.27, -0.4, 1.9, 3.5], "RPBE": [0.04, 1.26, -0.3, 2.0, 3.6], "bonds_at_the_saddle": "C–H 1.63 Å", "log10_prefactor": 13.0}, {"step": "CH3CCH* → CH3CCH(g)", "times": "12", "rev-vdW-DF2": [2.66, 2.66, -10.2, -5.4, -2.0], "r²SCAN+rVV10": [2.8, 2.8, -11.7, -6.6, -3.0], "optB88-vdW": [2.72, 2.72, -10.8, -5.9, -2.4], "RPBE": [1.87, 1.87, -1.8, 1.6, 3.9], "log10_prefactor": 18.0}, {"step": "2 H* → H2*", "times": "41/2", "rev-vdW-DF2": [0.8, 1.05, 2.4, 4.2, 5.6], "r²SCAN+rVV10": [0.92, 1.19, 0.9, 3.0, 4.5], "optB88-vdW": [0.87, 1.13, 1.5, 3.5, 5.0], "RPBE": [0.73, 1.05, 2.3, 4.2, 5.6], "bonds_at_the_saddle": "H–H 0.92 Å", "log10_prefactor": 13.4}, {"step": "H2* → H2(g)", "times": "41/2", "rev-vdW-DF2": [0.05, 0.05, 11.5, 11.4, 11.3], "r²SCAN+rVV10": [0.05, 0.05, 11.5, 11.4, 11.3], "optB88-vdW": [0.06, 0.06, 11.3, 11.3, 11.2], "RPBE": [-0.01, 0.0, 12.1, 11.9, 11.8], "log10_prefactor": 11.8}]}]}, "competing_reactions": {"fastest_steps_of_each_reactant_and_ligand": {"Ni(iPr-dad)2*": [{"step": "Ni(iPr-dad)2* → Ni(iPr-dad)* + CH3CH(CH3)NCHCHNC(CH3)CH3* + H*", "values": "as above"}, {"step": "Ni(iPr-dad)2* → Ni(iPr-dad)* + iPr-dad*", "note": "Its top isn't a converged saddle, but is held where a learned potential's was.", "rev-vdW-DF2": [-4.15, 0.5, 2.6, 4.0], "r²SCAN+rVV10": [-4.18, 0.95, 2.4, 4.1, 5.3], "optB88-vdW": [-4.09, 1.1, 0.8, 2.8, 4.2], "RPBE": [-4.11, 0.54, 6.8, 7.7, 8.4], "log10_prefactor": 12.5}, {"step": "Ni(iPr-dad)2* → Ni(iPr-dad)2(g)", "rev-vdW-DF2": [2.54, 2.54, -7.3, -2.6, 0.6], "r²SCAN+rVV10": [2.68, 2.68, -8.8, -3.9, -0.5], "optB88-vdW": [2.77, 2.77, -9.7, -4.6, -1.1], "RPBE": [0.09, 0.09, 13.0, 13.1, 13.1], "log10_prefactor": 19.7}], "AlH(CH3)2*": [{"step": "AlH(CH3)2* → AlH(CH3)* + CH3*", "values": "as above"}, {"step": "AlH(CH3)2* → Al(CH3)2* + H*", "rev-vdW-DF2": [0.05, 0.56, 6.3, 7.3, 8.0], "r²SCAN+rVV10": [-0.09, 0.51, 6.9, 7.8, 8.4], "optB88-vdW": [0.12, 0.64, 5.6, 6.7, 7.5], "RPBE": [0.13, 0.67, 5.1, 6.4, 7.2], "bonds_at_the_saddle": "Al–H 2.76 Å", "log10_prefactor": 12.3}, {"step": "AlH(CH3)2* → AlH(CH3)2(g)", "rev-vdW-DF2": [1.83, 1.83, -1.6, 1.6, 3.8], "r²SCAN+rVV10": [1.94, 1.94, -2.9, 0.6, 3.0], "optB88-vdW": [1.9, 1.9, -2.4, 1.0, 3.3], "RPBE": [1.33, 1.33, 3.7, 5.9, 7.5], "log10_prefactor": 17.6}], "iPr-dad*": [{"step": "iPr-dad* → CH3CH(CH3)NCHCH* + CH3CH(CH3)N*", "values": "as above"}, {"step": "iPr-dad* → CH3CH(CH3)NCHCHNC(CH3)CH3* + H*", "rev-vdW-DF2": [-0.14, 1.03, 3.8, 5.5, 6.7], "r²SCAN+rVV10": [-0.13, 1.02, 3.9, 5.6, 6.8], "optB88-vdW": [-0.21, 0.99, 4.2, 5.8, 7.0], "RPBE": [0.0, 0.89, 5.3, 6.7, 7.8], "bonds_at_the_saddle": "C–H 1.75 Å", "log10_prefactor": 14.6}, {"step": "iPr-dad* → iPr-dad(g)", "rev-vdW-DF2": [3.81, 3.81, -20.0, -13.0, -8.2], "r²SCAN+rVV10": [3.98, 3.98, -21.8, -14.6, -9.5], "optB88-vdW": [3.93, 3.93, -21.3, -14.1, -9.1], "RPBE": [1.91, 1.91, 0.2, 3.6, 6.0], "log10_prefactor": 20.4}], "CH3*": [{"step": "CH3* → CH2* + H*", "values": "as above"}, {"step": "CH3* → CH3(g)", "rev-vdW-DF2": [2.63, 2.63, -11.2, -6.5, -3.3], "r²SCAN+rVV10": [2.53, 2.53, -10.2, -5.7, -2.6], "optB88-vdW": [2.64, 2.64, -11.3, -6.7, -3.4], "RPBE": [2.27, 2.27, -7.3, -3.3, -0.6], "log10_prefactor": 16.6}]}, "the_precursor_alone": {"about": "One dose and purge of the precursor on the clean face at 400 °C, in rev-vdW-DF2's simulation.", "gases_given_off_less_taken_up_per_nm2": {"H2(g)": 5.2, "C2H2(g)": 0.51, "Ni(iPr-dad)2(g)": -0.46}, "left_on_each_nm2": {"N*": 1.8, "CH2CC*": 1.4, "C2*": 0.83, "CH*": 0.37, "Al*": 0.27, "C*": 0.064}, "one_of_its_routes": "Ni2Al3(s) + Ni(iPr-dad)2(g) → 3 NiAl(s) + 2 C2H2(g) + 4 CH2CC* + 10 H2(g) + 4 N*", "steps": [{"step": "Ni(iPr-dad)2(g) → Ni(iPr-dad)2*", "values": "as above"}, {"step": "Ni(iPr-dad)2* → Ni(iPr-dad)* + CH3CH(CH3)NCHCHNC(CH3)CH3* + H*", "values": "as above"}, {"step": "Ni(iPr-dad)* → Ni* + iPr-dad*", "values": "as above"}, {"step": "iPr-dad* → CH3CH(CH3)NCHCHNC(CH3)CH3* + H*", "values": "as above"}, {"step": "CH3CH(CH3)NCHCHNC(CH3)CH3* → CH3C(CH3)NCHCH* + CH3CH(CH3)N*", "times": "2", "values": "as above"}, {"step": "CH3C(CH3)NCHCH* → CH3C(CH3)N* + C2H2*", "times": "2", "values": "as above"}, {"step": "CH3CH(CH3)N* → CH3C(CH3)N* + H*", "times": "2", "values": "as above"}, {"step": "CH3C(CH3)N* → CH3CCH3* + N*", "times": "4", "values": "as above"}, {"step": "CH3CCH3* → CH3CCH2* + H*", "times": "4", "values": "as above"}, {"step": "CH3CCH2* → CH3CCH* + H*", "times": "4", "values": "as above"}, {"step": "CH3CCH* → CH2CCH* + H*", "times": "4", "values": "as above"}, {"step": "CH2CCH* → CH2CC* + H*", "times": "4", "values": "as above"}, {"step": "C2H2* → C2H2(g)", "times": "2", "rev-vdW-DF2": [2.91, 2.91, -13.5, -8.2, -4.4], "r²SCAN+rVV10": [3.1, 3.1, -15.5, -9.8, -5.8], "optB88-vdW": [2.95, 2.95, -13.9, -8.5, -4.7], "RPBE": [2.28, 2.28, -6.8, -2.7, 0.2], "log10_prefactor": 17.4}, {"step": "2 H* → H2*", "times": "10", "values": "as above"}, {"step": "H2* → H2(g)", "times": "10", "values": "as above"}, {"step": "Ni* → Ni(s)", "values": "as above"}, {"step": "Ni2Al3(s) → 2 NiAl(s) + Al*", "times": "3/2", "reaction_energy_eV": {"rev-vdW-DF2": 0.41, "r²SCAN+rVV10": 0.47, "optB88-vdW": 0.44, "RPBE": 0.33}}, {"step": "2/3 Ni(s) + Al* → 1/3 Ni2Al3(s)", "times": "3/2", "reaction_energy_eV": {"rev-vdW-DF2": -0.96, "r²SCAN+rVV10": -1.05, "optB88-vdW": -0.91, "RPBE": -0.89}}]}, "by_thermodynamics": {"about": "Each reactant's most favourable overall reaction by itself or with the film, whatever its rate, among the calculated solids and this network's gases, by rev-vdW-DF2's free energy at 300 °C.", "Ni(iPr-dad)2": {"reaction": "5 Ni2Al3(s) + Ni(iPr-dad)2(g) → 11 NiAl(s) + 4 AlN(s) + 8 C(s) + 8 CH4(g)", "electronic energy, and free energy at 200, 300 and 400 °C with each gas at 1 bar, in eV": {"rev-vdW-DF2": [-15.77, -20.77, -21.67, -22.53], "r²SCAN+rVV10": [-17.01, -22.01, -22.91, -23.77], "optB88-vdW": [-16.17, -21.17, -22.06, -22.93], "RPBE": [-14.79, -19.79, -20.68, -21.55]}, "agreement": "The functionals agree on the sign at 300 °C, where they differ by up to 2.23 eV, or 10% of its mean size."}, "AlH(CH3)2": {"reaction": "AlH(CH3)2(g) → 1/4 Al4C3(s) + H2(g) + 5/4 CH4(g)", "electronic energy, and free energy at 200, 300 and 400 °C with each gas at 1 bar, in eV": {"rev-vdW-DF2": [-1.36, -1.75, -1.82, -1.89], "r²SCAN+rVV10": [-1.48, -1.88, -1.94, -2.01], "optB88-vdW": [-1.33, -1.72, -1.79, -1.85], "RPBE": [-0.99, -1.39, -1.45, -1.52]}, "agreement": "The functionals agree on the sign at 300 °C, where they differ by up to 0.49 eV, or 28% of its mean size."}}, "decomposition_in_the_gas": {"method": "Single points in Gaussian bases in our DFT code, on PBE0-D3(BJ) structures, for the single steps that a search with the learned potential OrbMol-v2 found likeliest. Saddles have transition-state theory's rates, and bonds that break without one a ceiling, from rejoining at every collision. The rates are for 10 Pa of the vapour in 100 Pa of N2, and are forward ones alone, so less is lost where the products rejoin. Surfaces, chains and routes of several steps aren't counted, and can be far faster. Against 5 measured rates of silanes' and aluminium alkyls' eliminations at high pressure, the rates were off by a mean factor of 18.1 in ωB97M-V, 19.8 in PBE0-D3(BJ) and 86.0 in r²SCAN-D4. As free-energy barriers, in ωB97M-V, 8 differences between them of over 0.2 eV (0.68 on average) were 29% off, and 100% had the right sign. So ωB97M-V missed our pass mark (tenfold, with differences under 50% off and 85% right in sign). No transition metal's rate was checked, nor the slowing at low pressure. These rates aren't in the simulation.", "Ni(iPr-dad)2": {"fastest_at_400_°C": "Ni(iPr-dad)2 → Ni(iPr-dad) + iPr-dad", "doubts": ["Some of these results are doubtful; see the notes after them."], "log10 of a ceiling on the calculated channels' forward rate per second at 200, 300 and 400 °C": {"ωB97M-V": [-4.8, -0.2, 3.0], "PBE0-D3(BJ)": [-4.6, -0.4, 2.6], "r²SCAN-D4": [-3.1, 0.8, 3.5], "ωB97M(2)": [-3.0, 1.3, 4.3]}, "notes_on_the_results": {"doubts": ["The fastest channel, Ni(iPr-dad)2 → Ni(iPr-dad) + iPr-dad, needs a change of spin, so its real rate may be lower by many powers of ten."]}}, "AlH(CH3)2": {"fastest_at_400_°C": "AlH(CH3)2 → AlH(CH3) + CH3", "log10 of a ceiling on the calculated channels' forward rate per second at 200, 300 and 400 °C": {"ωB97M-V": [-20.9, -14.0, -9.5], "PBE0-D3(BJ)": [-19.9, -12.5, -7.8], "r²SCAN-D4": [-18.8, -11.5, -6.9], "ωB97M(2)": [-21.1, -13.9, -9.3], "CCSD(T)": [-20.2, -13.2, -8.7]}, "notes_on_the_results": {"doubts": ["The splitting of Al2H2(CH3)4 or Al3H3(CH3)6 isn't counted as decomposition. In ωB97M-V, under 0.1% of the formula units in 10 Pa are single AlH(CH3)2 at 100 °C, and 99.9% at 400 °C. The total lacks their reactions with each other, and the oligomers' own channels."]}}}}, "simulated_growth": {"about": "Simulated every 25 °C. Growth is the metal's atoms a nm² in the last cycle, and counts from 0.15. It's unlimited, as in chemical vapour deposition, if it's over 30 or if a dose of the precursor by itself still deposits over a quarter as much after 200 to 1,900 s of it, on the shared steps, which lack any traps or routes that this cycle's add. That deposit may then still be changing, by tenfold or more. What one reactant deposits otherwise is named at about that share, and etching is a net loss of the metal. Such rates assume an endless supply of gas. Self-limited growth needn't be saturated, since the cycle may clear the residues that stop a reactant by itself. A window is where growth is self-limited, the metal's share of the deposit is within 9 at.% of the film's, the precursor doesn't go on depositing with its residues, and no foreign solid is named. One is named only if it's favoured at the end of every dose (in unlimited growth, of the precursor's), among the elements and the incomplete set of compounds, nearly all binary, that were calculated. The face also has to hold over one atom a nm² of each of its foreign elements, even if only in whole ligands, so a solid may be favoured within a window too. Of several, the one that gains most for each of its atoms is named, though another may be more stable. All four functionals put every checked deposition from a halide, a carbonyl or RuO4 too far uphill, by about half of its enthalpy's mean size, so a lack of growth, or etching, may be false even where they agree.", "doubt": "As the precursor lands, a ligand already lets go of much of its hold on the metal, so its binding includes that, and its first barriers aren't those of the whole molecule. Whether a search finds such a form is partly chance, and can make similar precursors' binding differ by over 2 eV. The precursor's carbon has no sink in the model's main runs, so any that stays shuts the face, and limits the growth by assumption. A lack of deposition by the precursor alone, or a window's upper end, is therefore no sign that it's stable. In the other limit, if its carbon can also become graphite with no barrier, which may be too easy, the precursor alone still stops up to 650 °C in rev-vdW-DF2. Other residues, or fragments that don't reach bare C, can still shut the face, so that is no sign of stability either. In RPBE the equations couldn't be integrated at some temperatures up to 400 °C, which count as giving no growth.", "rev-vdW-DF2": {"outcomes": {"50 °C": "the cycles deposit an excess of the co-reactant's metal, with solid Al4C3 favoured; the co-reactant by itself, from the clean face, goes on depositing its own metal", "75 to 350 °C": "the cycles deposit an excess of the co-reactant's metal, with solid AlN favoured; the co-reactant by itself, from the clean face, goes on depositing its own metal", "375 to 650 °C": "the cycles deposit an excess of the co-reactant's metal, with solid C favoured; the co-reactant by itself, from the clean face, goes on depositing its own metal"}, "°C": [100, 150, 200, 250, 300, 350, 400], "Ni in a cycle": [0, 0, 0, 0, 0, 0, 0], "Al in a cycle": [560, 9700, 49000, 190000, 840000, 1700000, 2100000], "Ni from the precursor alone, with no sink for its carbon": [0, 0, 0, 0, 0, 0, 0], "Ni from the precursor alone, if its residues can form solids, and its carbon graphite, with no barrier": [0, 0, 0, 0, 0, 0, 0], "atoms from AlH(CH3)2 alone, in one dose after a long exposure of the clean face": [820, 5300, 32000, 250000, 980000, 1800000, 2100000], "still_changing_in_the_last_cycle": "200 °C", "C left in broken ligands by its first dose": [10, 10, 9.5, 8.2, 7.0, 6.7, 6.3]}, "r²SCAN+rVV10": {"outcomes": {"50 °C": "no growth of Ni2Al3", "75 to 375 °C": "the cycles deposit an excess of the co-reactant's metal, with solid AlN favoured; the co-reactant by itself, from the clean face, goes on depositing its own metal", "400 to 650 °C": "the cycles deposit an excess of the co-reactant's metal, with solid C favoured; the co-reactant by itself, from the clean face, goes on depositing its own metal"}, "°C": [100, 150, 200, 250, 300, 350, 400], "Ni in a cycle": [0, 0, 0, 0, 0, 0, 0], "Al in a cycle": [9.4, 260, 4000, 25000, 160000, 720000, 1900000], "Ni from the precursor alone, with no sink for its carbon": [0, 0, 0, 0, 0, 0, 0], "Ni from the precursor alone, if its residues can form solids, and its carbon graphite, with no barrier": [0, 0, 0, 0, 0, 0, 0], "atoms from AlH(CH3)2 alone, in one dose after a long exposure of the clean face": [11, 370, 2800, 25000, 170000, 740000, 1900000], "still_changing_in_the_last_cycle": "50 and 250 °C", "C left in broken ligands by its first dose": [11, 11, 9.7, 9.1, 7.3, 6.6, 6.0], "at_50_°C_where_the_cycles_give_no_growth": {"left_on_each_nm2": {"AlH2(CH3)*": 8.2, "CH3*": 5.8, "Al*": 5.7, "H*": 3.2}}}, "optB88-vdW": {"outcomes": {"50 to 250 °C": "the cycles deposit an excess of the co-reactant's metal, with solid AlN favoured; the co-reactant by itself, from the clean face, goes on depositing its own metal", "275 °C": "the cycles deposit an excess of the co-reactant's metal, with solid C favoured; the co-reactant by itself, from the clean face, goes on depositing its own metal", "300 °C": "the cycles deposit an excess of the co-reactant's metal, with solid AlN favoured; the co-reactant by itself, from the clean face, goes on depositing its own metal", "325 to 650 °C": "the cycles deposit an excess of the co-reactant's metal, with solid C favoured; the co-reactant by itself, from the clean face, goes on depositing its own metal"}, "°C": [100, 150, 200, 250, 300, 350, 400], "Ni in a cycle": [0, 0, 0, 0, 0, 0, 0], "Al in a cycle": [85, 1800, 16000, 3100, 12000, 40000, 120000], "Ni from the precursor alone, with no sink for its carbon": [0, 0, 0, 0, 0, 0, 0], "Ni from the precursor alone, if its residues can form solids, and its carbon graphite, with no barrier": [0, 0, 0, 0, 0, 0, 0], "atoms from AlH(CH3)2 alone, in one dose after a long exposure of the clean face": [130, 1300, 2300, 1700, 22000, 58000, 120000], "still_changing_in_the_last_cycle": "200 to 250 and 350 to 375 °C", "C left in broken ligands by its first dose": [11, 11, 10, 9.4, 7.6, 7.0, 6.3]}, "RPBE": {"outcomes": {"50 to 150 °C": "the cycles deposit an excess of the co-reactant's metal; the co-reactant by itself, from the clean face, goes on depositing its own metal", "175 to 225 °C": "the cycles deposit an excess of the co-reactant's metal, with solid Al4C3 favoured; the co-reactant by itself, from the clean face, goes on depositing its own metal", "250 to 275 °C": "the cycles deposit an excess of the co-reactant's metal, with solid C favoured; the co-reactant by itself, from the clean face, goes on depositing its own metal", "300 °C": "the equations couldn't be integrated", "325 to 650 °C": "the cycles deposit an excess of the co-reactant's metal, with solid C favoured; the co-reactant by itself, from the clean face, goes on depositing its own metal"}, "°C": [100, 150, 200, 250, 350, 400], "Ni in a cycle": [0, 0, 0, 0, 0, 0], "Al in a cycle": [1300, 11000, 23000, 22000, 5000, 8600], "Ni from the precursor alone, with no sink for its carbon": [0, 0, 0, 0, 0, 0], "Ni from the precursor alone, if its residues can form solids, and its carbon graphite, with no barrier": [0, 0, 0, 0, 0, 0], "atoms from AlH(CH3)2 alone, in one dose after a long exposure of the clean face": [1300, 11000, 2800, 5100, 4800, 8500], "still_changing_in_the_last_cycle": "175 to 275 and 325 to 350 °C", "C left in broken ligands by its first dose": [0, 0, 0, 0, 0, 0]}, "rev-vdW-DF2, if every adsorbate crowds every other": {"50 °C": "no growth of Ni2Al3", "75 °C": "no growth of Ni2Al3, with solid Al4C3 favoured", "100 to 125 °C": "no growth of Ni2Al3, with solid AlN favoured; the co-reactant by itself, from the clean face, goes on depositing its own metal", "150 to 400 °C": "the cycles deposit an excess of the co-reactant's metal, with solid AlN favoured; the co-reactant by itself, from the clean face, goes on depositing its own metal", "425 to 650 °C": "the cycles deposit an excess of the co-reactant's metal, with solid C favoured; the co-reactant by itself, from the clean face, goes on depositing its own metal"}}, "one_simulated_cycle": {"about": "Cycle 100 of rev-vdW-DF2's simulation at 400 °C, on each nm². Only the largest amounts are given.", "doses": [{"dose": "Ni(iPr-dad)2", "gases_given_off_less_taken_up": {"H2(g)": 0.12, "Al(CH3)3(g)": 0.12, "CH3(g)": 0.018}, "left_after_its_purge": {"Al*": 12, "C*": 3.1, "CH*": 2.9, "Al(CH3)*": 0.82}, "change_in_solids": {"Al(s)": 0.36}}, {"dose": "AlH(CH3)2", "gases_given_off_less_taken_up": {"AlH(CH3)2(g)": -6100000, "Al(CH3)3(g)": 4200000, "H2(g)": 3100000, "[AlH(CH3)2]2(g)": -89000, "AlH2(CH3)(g)": 390, "CH3(g)": 140, "CH4(g)": 100}, "left_after_its_purge": {"Al*": 12, "C*": 3.0, "CH*": 2.9, "Al(CH3)*": 1.2}, "change_in_solids": {"Al(s)": 2100000}}]}, "simulated_window_up_to_400_°C": {"rev-vdW-DF2": "none", "r²SCAN+rVV10": "none", "optB88-vdW": "none", "RPBE": "none", "agreement": "No functional has one.", "rev-vdW-DF2, if every adsorbate crowds every other": "none"}}